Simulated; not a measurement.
{"material": "amorphous SiO₂/largely crystalline HfO₂ with an oxide layer of 75% La and 25% Ga", "family": "dipole layers between amorphous silica and largely crystalline hafnia", "design": {"dopant": "La", "codopant": "Ga", "share": 25}, "added_cations_1e14_per_cm2": {"Ga": 1.81, "La": 5.44}, "method": "Learned potentials made this structure. NEP89 quenched the two films, and PET-MAD relaxed them, and then, with every mass set to 25 u, melted the middle of the stack at 5000 K, held it at 3200 K for 4.5 ps, cooled it to 1400 K in 9 ps and then to 100 K, and relaxed it. r²SCAN at 500 eV (PAW, Γ point, dipole correction) then relaxed it for up to 12 steps, towards 0.12 eV/Å. Atoms tagged 0 stayed where the potentials put them, and those tagged 2 moved as one body. The undoped stacks' and crystalline oxides' values were calculated beforehand in the DFT code, with the same PAW files. A threshold shift is the vacuum step of a blank, which is the same stack with a layer of HfO₂, less this stack's.", "check_against_measurements": "This method missed its check: for six elements, differences between mean shifts were 0.32 V off, where 0.25 was allowed and predicting no change gives 0.44. That supports a large change's direction, and not its size. The other quantities are unchecked. No measured shift was compared for Ga.", "limits": "There is no silicon channel, gate metal or fixed charge, and the layer was put at the interface by hand. The potentials have no explicit long-range electrostatics. PET-MAD's energies favour large dipoles more than r²SCAN's do, so it probably exaggerates differences between layers. The slab's free faces can set its gap. The melt's height is fixed by an assumed volume for each oxide, which the added thickness mostly repeats.", "note": "This is one small glass. Its step scatters from glass to glass by 0.6 to 1.2 V, depending on the layer, so only the mean of many is a prediction. A state's shares are as the DFT code divides it among the atoms, and another division would give other shares.", "zero_of_the_shifts": "The blank only adds HfO₂ to HfO₂, which should shift nothing, yet its vacuum step lies 0.26 ± 0.05 V from that of the stack with no layer, for an unknown cause. So the zero of these shifts is unsure by about that much, and those from the blank were mostly more negative than the measured ones.", "threshold_shift_of_all_cells_V": {"mean": -0.557, "standard_error": 0.062, "cells": 128, "mean_from_the_stack_with_no_layer": -0.292}, "r2SCAN": {"vacuum_step_hafnia_less_silica_eV": -1.228, "slab_gap_eV": 4.165, "highest_filled_state_shares": {"O": 0.94, "Si": 0.02, "Hf": 0.0, "La": 0.02, "Ga": 0.02}, "lowest_empty_state_shares": {"O": 0.34, "Si": 0.0, "Hf": 0.43, "La": 0.23, "Ga": 0.0}, "threshold_shift_V": -0.141, "largest_force_left_eV_per_angstrom": 0.106, "dopants": {"Ga": {"effective_coordination_number": 3.97, "oxygen_bond_angstrom": 1.827, "share_of_its_oxygens_on_Si": 0.71, "share_of_its_oxygens_on_Hf": 0.0}, "La": {"effective_coordination_number": 4.91, "oxygen_bond_angstrom": 2.43, "share_of_its_oxygens_on_Si": 0.48, "share_of_its_oxygens_on_Hf": 0.56}}, "Si_O_Si_bridges": 41, "oxygens_on_one_Si": 14, "O_O_bonds": 0}, "structure_from_the_learned_potentials": {"cell_angstrom": [10.5, 10.5, 29.0], "elements": "O O Si O O O O Si Si O O Si O O O Si O O Si Si Si O O Si O O O Si O O Si Si O O O O O Si Si O O O Si Si O O Si O O Si O O O O O O O O O Si O Si Si O O O O Si Si O O Si Hf O O O Hf Hf O O O Hf O Hf O Hf Hf O O Hf Hf O O O O Hf O O O O Hf Hf O Hf Hf O O O O O O O O O Hf Hf Hf Hf O O O O O Hf O O Hf O O O O Hf O O O Hf Hf O O O Hf O O O La O O O O La O O La O Ga O O La O O O La La Ga", "tags": "10001011101011000110110111110011001110110101000100010101111001010000100011221212111121222222212221121212211211221112122212211111111212221122122111111111111111111111", "positions_angstrom": [[8.664, 1.715, 10.934], [0.514, 7.755, 7.947], [7.578, 5.099, 5.985], [5.448, 2.96, 7.339], [10.199, 10.18, 10.953], [6.96, 9.418, 5.768], [1.045, 9.494, 13.172], [7.231, 2.348, 11.31], [3.388, 0.09, 9.41], [1.35, 4.02, 5.401], [3.516, 2.267, 12.429], [0.034, 3.964, 6.385], [2.646, 0.378, 10.809], [0.547, 7.317, 11.85], [3.249, 5.728, 5.631], [6.077, 6.374, 8.239], [7.47, 6.648, 5.411], [9.832, 6.302, 9.726], [9.029, 0.369, 10.077], [3.808, 7.034, 6.395], [5.759, 4.635, 10.468], [7.104, 3.758, 10.536], [5.039, 7.69, 5.566], [7.899, 9.854, 13.925], [8.554, 6.414, 12.232], [7.694, 9.901, 10.126], [6.105, 1.365, 10.643], [6.917, 2.055, 14.455], [6.71, 7.757, 7.672], [0.316, 5.029, 7.577], [6.277, 0.077, 9.652], [2.275, 1.804, 11.509], [4.504, 6.445, 7.769], [2.979, 3.756, 7.472], [8.273, 7.159, 18.102], [3.177, 8.057, 12.389], [1.482, 7.243, 14.292], [4.164, 3.02, 8.296], [1.644, 7.992, 12.822], [7.24, 8.784, 12.966], [4.05, 3.232, 5.148], [1.893, 5.879, 9.412], [5.555, 2.891, 5.733], [0.108, 0.096, 12.472], [9.461, 0.794, 8.579], [3.743, 1.508, 8.705], [9.966, 0.881, 7.05], [4.834, 9.805, 9.732], [0.534, 10.145, 6.737], [2.902, 4.169, 5.881], [2.411, 9.718, 8.476], [6.071, 6.13, 9.846], [6.595, 4.036, 5.221], [5.681, 2.605, 15.34], [0.008, 2.388, 6.773], [5.303, 4.948, 11.987], [8.251, 2.338, 15.325], [3.712, 7.946, 15.693], [0.954, 1.497, 12.503], [0.559, 6.25, 8.588], [9.084, 4.483, 5.82], [2.151, 7.522, 15.775], [1.488, 8.949, 7.391], [4.601, 3.9, 9.607], [8.576, 0.774, 6.24], [6.12, 1.372, 5.558], [6.996, 5.216, 7.52], [7.029, 0.372, 6.494], [9.892, 6.21, 11.377], [2.605, 8.134, 6.505], [6.599, 0.377, 8.118], [6.583, 7.89, 6.048], [5.635, 1.987, 17.295], [5.915, 6.726, 14.409], [6.666, 5.537, 23.844], [1.747, 0.289, 22.038], [1.84, 5.325, 18.277], [2.858, 9.036, 22.319], [8.15, 3.57, 18.194], [9.524, 3.787, 21.839], [8.394, 9.151, 15.314], [9.489, 3.604, 19.703], [3.179, 8.987, 20.182], [4.306, 3.886, 19.679], [4.224, 2.039, 23.808], [1.694, 8.584, 18.711], [0.272, 0.285, 23.425], [4.277, 0.289, 21.844], [9.472, 2.038, 23.799], [2.861, 2.038, 22.328], [8.108, 5.536, 22.316], [9.471, 5.541, 23.795], [6.667, 9.032, 23.844], [0.53, 2.43, 19.945], [1.415, 2.037, 23.852], [5.522, 0.283, 23.428], [4.274, 3.786, 21.844], [4.233, 0.589, 17.44], [3.146, 7.185, 18.386], [6.993, 3.784, 22.037], [4.688, 7.402, 19.624], [5.521, 7.284, 23.422], [2.936, 5.344, 20.159], [5.522, 3.785, 23.429], [8.11, 2.036, 22.321], [6.977, 0.496, 17.342], [5.645, 5.602, 19.902], [1.744, 3.787, 22.038], [8.515, 5.503, 20.116], [5.66, 6.963, 17.746], [9.522, 7.285, 21.832], [6.994, 0.285, 22.034], [2.056, 5.965, 16.347], [7.454, 5.165, 16.297], [7.352, 0.272, 19.321], [0.269, 3.786, 23.427], [9.217, 3.827, 16.42], [2.858, 5.538, 22.322], [1.414, 5.539, 23.846], [9.526, 0.29, 21.837], [9.358, 0.316, 18.372], [4.272, 7.284, 21.838], [6.667, 2.033, 23.848], [3.894, 0.382, 19.495], [5.693, 1.578, 19.407], [1.297, 8.635, 16.654], [0.072, 0.546, 19.934], [1.808, 0.155, 18.808], [3.265, 2.126, 20.232], [9.862, 5.144, 15.092], [5.599, 3.918, 17.976], [0.269, 7.286, 23.419], [8.094, 9.09, 20.213], [1.741, 7.287, 22.027], [4.224, 9.034, 23.794], [8.108, 9.035, 22.314], [7.125, 5.498, 18.336], [6.736, 0.43, 14.341], [6.992, 7.286, 22.026], [1.416, 9.033, 23.844], [9.336, 7.463, 19.705], [9.473, 9.037, 23.789], [4.222, 5.539, 23.799], [8.378, 1.855, 20.229], [1.204, 4.305, 14.115], [1.861, 2.879, 10.393], [0.23, 2.51, 15.886], [0.047, 4.373, 18.071], [3.521, 4.218, 14.56], [5.356, 7.488, 12.363], [3.148, 3.888, 18.017], [0.056, 4.755, 11.744], [4.784, 5.364, 15.972], [9.261, 0.201, 13.43], [3.955, 3.983, 12.811], [5.529, 9.32, 19.169], [6.988, 2.58, 12.901], [10.063, 0.407, 16.158], [2.58, 5.051, 12.266], [0.248, 8.988, 20.049], [0.582, 6.845, 18.924], [8.252, 6.737, 14.529], [5.603, 9.007, 16.617], [1.665, 4.659, 10.741]]}, "structure_after_r2SCAN": {"cell_angstrom": [10.5, 10.5, 29.0], "elements": "O O Si O O O O Si Si O O Si O O O Si O O Si Si Si O O Si O O O Si O O Si Si O O O O O Si Si O O O Si Si O O Si O O Si O O O O O O O O O Si O Si Si O O O O Si Si O O Si Hf O O O Hf Hf O O O Hf O Hf O Hf Hf O O Hf Hf O O O O Hf O O O O Hf Hf O Hf Hf O O O O O O O O O Hf Hf Hf Hf O O O O O Hf O O Hf O O O O Hf O O O Hf Hf O O O Hf O O O La O O O O La O O La O Ga O O La O O O La La Ga", "tags": "10001011101011000110110111110011001110110101000100010101111001010000100011221212111121222222212221121212211211221112122212211111111212221122122111111111111111111111", "positions_angstrom": [[8.717, 1.677, 10.901], [0.514, 7.755, 7.947], [7.578, 5.099, 5.985], [5.448, 2.96, 7.339], [10.236, 10.119, 10.882], [6.96, 9.418, 5.768], [1.069, 9.492, 13.12], [7.299, 2.35, 11.233], [3.401, 0.082, 9.402], [1.35, 4.02, 5.401], [3.484, 2.258, 12.414], [0.034, 3.964, 6.385], [2.65, 0.367, 10.792], [0.531, 7.338, 11.771], [3.249, 5.728, 5.631], [6.077, 6.374, 8.239], [7.47, 6.648, 5.411], [9.828, 6.269, 9.695], [9.045, 0.322, 10.053], [3.808, 7.034, 6.395], [5.828, 4.606, 10.429], [7.171, 3.729, 10.399], [5.039, 7.69, 5.566], [7.888, 9.818, 13.764], [8.573, 6.322, 12.186], [7.704, 9.872, 10.095], [6.142, 1.36, 10.631], [6.982, 2.044, 14.321], [6.71, 7.757, 7.672], [0.316, 5.029, 7.577], [6.292, 0.067, 9.649], [2.275, 1.801, 11.46], [4.504, 6.445, 7.769], [2.979, 3.756, 7.472], [8.438, 7.082, 17.888], [3.172, 8.092, 12.234], [1.527, 7.219, 14.166], [4.164, 3.02, 8.296], [1.659, 7.995, 12.717], [7.244, 8.774, 12.774], [4.05, 3.232, 5.148], [1.922, 5.914, 9.367], [5.555, 2.891, 5.733], [0.132, 0.069, 12.387], [9.461, 0.794, 8.579], [3.743, 1.508, 8.705], [9.966, 0.881, 7.05], [4.846, 9.801, 9.722], [0.534, 10.145, 6.737], [2.902, 4.169, 5.881], [2.411, 9.718, 8.476], [6.089, 6.123, 9.838], [6.595, 4.036, 5.221], [5.742, 2.611, 15.182], [0.008, 2.388, 6.773], [5.434, 4.878, 11.968], [8.312, 2.271, 15.203], [3.758, 7.944, 15.537], [0.934, 1.489, 12.419], [0.559, 6.25, 8.588], [9.084, 4.483, 5.82], [2.215, 7.489, 15.632], [1.488, 8.949, 7.391], [4.622, 3.899, 9.603], [8.576, 0.774, 6.24], [6.12, 1.372, 5.558], [6.996, 5.216, 7.52], [7.029, 0.372, 6.494], [9.916, 6.18, 11.338], [2.605, 8.134, 6.505], [6.599, 0.377, 8.118], [6.583, 7.89, 6.048], [5.724, 1.958, 17.123], [5.967, 6.814, 14.383], [6.805, 5.5, 23.653], [1.886, 0.252, 21.847], [1.943, 5.267, 18.112], [2.997, 8.999, 22.128], [8.247, 3.52, 18.037], [9.662, 3.75, 21.648], [8.322, 9.115, 15.172], [9.601, 3.558, 19.526], [3.309, 8.94, 19.999], [4.427, 3.845, 19.496], [4.362, 2.002, 23.617], [1.812, 8.526, 18.561], [0.41, 0.248, 23.234], [4.416, 0.252, 21.653], [9.611, 2.001, 23.608], [3.0, 2.001, 22.137], [8.247, 5.499, 22.125], [9.61, 5.504, 23.604], [6.806, 8.995, 23.653], [0.639, 2.384, 19.785], [1.554, 2.0, 23.661], [5.661, 0.246, 23.238], [4.413, 3.749, 21.653], [4.324, 0.564, 17.251], [3.267, 7.128, 18.213], [7.132, 3.747, 21.846], [4.816, 7.374, 19.433], [5.66, 7.246, 23.231], [3.05, 5.293, 19.98], [5.66, 3.748, 23.238], [8.248, 1.998, 22.13], [7.06, 0.475, 17.15], [5.767, 5.578, 19.739], [1.883, 3.75, 21.847], [8.628, 5.466, 19.935], [5.798, 6.946, 17.586], [9.66, 7.248, 21.642], [7.133, 0.248, 21.843], [2.135, 5.937, 16.203], [7.532, 5.091, 16.129], [7.453, 0.23, 19.12], [0.408, 3.749, 23.236], [9.295, 3.771, 16.262], [2.997, 5.501, 22.131], [1.552, 5.502, 23.655], [9.664, 0.253, 21.646], [9.469, 0.272, 18.175], [4.411, 7.247, 21.647], [6.805, 1.996, 23.657], [4.004, 0.343, 19.292], [5.804, 1.555, 19.215], [1.343, 8.574, 16.522], [0.188, 0.501, 19.738], [1.924, 0.098, 18.639], [3.393, 2.088, 20.038], [9.971, 5.125, 15.002], [5.719, 3.896, 17.814], [0.408, 7.249, 23.228], [8.222, 9.055, 20.017], [1.879, 7.25, 21.836], [4.363, 8.997, 23.603], [8.247, 8.998, 22.123], [7.243, 5.457, 18.175], [6.745, 0.431, 14.142], [7.131, 7.249, 21.836], [1.554, 8.996, 23.653], [9.456, 7.417, 19.516], [9.612, 9.0, 23.598], [4.361, 5.502, 23.608], [8.491, 1.809, 20.037], [1.274, 4.26, 13.986], [1.892, 2.874, 10.333], [0.3, 2.472, 15.696], [0.15, 4.322, 17.896], [3.574, 4.226, 14.454], [5.33, 7.439, 12.3], [3.272, 3.854, 17.822], [0.148, 4.755, 11.692], [4.846, 5.334, 15.88], [9.272, 0.156, 13.321], [4.03, 3.955, 12.727], [5.648, 9.302, 18.985], [7.081, 2.645, 12.808], [10.163, 0.351, 15.967], [2.721, 5.079, 12.134], [0.354, 8.95, 19.872], [0.716, 6.783, 18.799], [8.313, 6.689, 14.457], [5.71, 8.96, 16.387], [1.742, 4.662, 10.668]]}, "run_times": ["melt and quench of 2 cells with the learned potential PET-MAD, 64 runs (164 atoms): 2,234 to 7,259 s each on 4 vCPUs (AMD EPYC, Intel Xeon).", "r²SCAN relaxation, 128 runs (164 atoms): 120 to 1,363 s each on 16 vCPUs (AMD EPYC, Intel Xeon).", "HSE06 single point, 4 runs (164 atoms): 431 to 812 s each on 16 vCPUs (AMD EPYC, Intel Xeon)."]}